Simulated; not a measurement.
{"material": "amorphous Si₅₆Ge₂₄Mg₂₀ oxide", "nominal_atomic_percent": {"Ge": 8.57, "Mg": 7.14, "O": 64.29, "Si": 20.0}, "how_its_cells_were_made": "The learned potential PET-MAD-S 1.6 cooled 6 melts of about 100 atoms (starting temperature 3800 to 4300 K) at 83 to 94 K/ps, with its pressure corrected to DFT's, to 45% of their starting temperature, and then to 300 K in a few ps. VASP, in r²SCAN+rVV10 without spin, then relaxed each glass's atoms and volume at 0 K. Springs kept the hot anions from pairing. So fast a quench leaves more disorder than a real glass has, and the composition may really crystallise or unmix.", "cell": "Number 4 of 6. One cell's values scatter about the glass's.", "atoms_in_the_cell": {"Ge": 8, "Mg": 7, "O": 63, "Si": 20}, "structure": {"method": "A learned potential's quench, last relaxed in r²SCAN+rVV10 by our DFT code.", "cubic_cell_side_angstrom": 11.043, "positions_angstrom": {"Ge": [[3.76, 7.32, 0.48], [5.03, 7.77, 8.74], [2.66, 1.25, 1.58], [8.31, 6.69, 10.36], [9.69, 4.45, 0.85], [6.56, 2.08, 4.0], [0.64, 0.1, 3.75], [3.74, 4.19, 0.2]], "Mg": [[0.06, 7.3, 10.03], [6.01, 0.51, 1.52], [3.89, 7.69, 3.45], [4.42, 10.98, 4.07], [2.64, 1.13, 7.21], [4.55, 6.29, 6.46], [6.98, 5.43, 7.64]], "O": [[0.6, 4.04, 6.08], [3.56, 9.24, 4.54], [9.41, 7.49, 6.76], [5.11, 9.48, 8.95], [7.04, 7.67, 3.25], [10.4, 0.91, 9.62], [3.97, 0.81, 8.62], [6.06, 7.18, 7.51], [8.19, 2.44, 4.44], [10.21, 9.85, 7.85], [6.38, 1.39, 10.91], [3.76, 3.87, 9.54], [5.34, 4.49, 0.84], [5.2, 4.77, 7.4], [1.31, 5.56, 4.0], [7.55, 7.36, 0.7], [9.9, 6.18, 4.5], [7.72, 9.26, 7.55], [5.71, 10.78, 6.77], [5.01, 6.55, 4.58], [9.23, 4.87, 6.77], [9.76, 2.28, 6.41], [8.39, 2.65, 9.62], [4.97, 6.94, 10.25], [7.6, 5.55, 9.39], [6.67, 5.07, 3.11], [3.52, 1.23, 5.24], [5.0, 7.54, 1.77], [0.93, 6.82, 8.44], [0.52, 9.68, 2.8], [4.09, 0.54, 2.2], [2.5, 7.89, 2.09], [7.98, 4.3, 0.99], [8.18, 0.28, 5.99], [1.39, 10.59, 5.21], [5.51, 3.03, 5.05], [6.38, 2.62, 2.33], [7.47, 6.12, 5.43], [2.91, 5.74, 0.51], [3.51, 7.42, 7.84], [0.7, 8.69, 0.38], [11.01, 7.16, 2.37], [6.24, 0.43, 3.75], [7.44, 0.56, 8.56], [3.12, 8.75, 10.68], [6.04, 2.75, 8.6], [10.43, 4.61, 2.42], [1.97, 0.1, 0.45], [10.13, 0.69, 4.23], [1.43, 1.36, 2.85], [9.25, 7.95, 9.39], [1.63, 8.19, 6.19], [0.84, 0.91, 7.5], [3.23, 10.09, 7.01], [6.51, 9.7, 1.5], [2.85, 2.9, 0.98], [1.2, 9.98, 9.28], [10.47, 3.12, 0.07], [3.65, 2.89, 7.1], [2.99, 3.81, 4.78], [2.48, 5.8, 6.36], [10.64, 3.44, 8.54], [9.88, 5.99, 10.99]], "Si": [[1.81, 4.76, 5.31], [6.59, 4.13, 1.79], [4.55, 10.58, 7.92], [10.34, 3.65, 6.98], [0.14, 11.0, 8.52], [4.68, 3.51, 8.25], [9.16, 8.65, 7.88], [1.84, 9.75, 10.72], [2.0, 7.09, 7.34], [7.28, 10.78, 7.21], [2.46, 9.5, 5.71], [6.99, 1.79, 9.53], [3.98, 2.73, 5.48], [9.97, 2.47, 9.69], [10.92, 5.87, 3.3], [6.53, 6.36, 4.07], [9.06, 6.22, 5.84], [9.1, 1.38, 5.26], [6.58, 8.17, 1.74], [0.96, 8.37, 2.0]]}}, "density": {"method": "The volume that VASP's r²SCAN+rVV10 gave after the learned potential's quench.", "known_error": "It was 4% from the measured density (root mean square) in 45 oxide glasses and dense films.", "g_per_cm3": 2.86}, "thermal_conductivity": {"method": "Calculated by the harmonic theory of Allen and Feldman, in r²SCAN+rVV10 without spin, by our plane-wave PAW DFT code. That relaxed the cell's atoms again at its volume, to 0.003 eV/Å, and found its force constants by perturbation theory, at 500 eV and Γ. They were interpolated to 4×4×4 wavevectors, with the long-ranged forces of the Born charges. A mode's diffusivity sums its couplings to the others by the heat flux, and we gave that sum's delta function a Gaussian's standard deviation of 1.4 meV, which is four spacings of the lower half of the modes. The modes have Bose–Einstein statistics, and the structure is frozen at every temperature. Anharmonicity, the long free paths of sound waves, any electrons' heat and a film's interfaces are left out.", "known_error": "It usually reads low, and it failed its check on films. For about 55 bulk oxide glasses at room temperature, it gave a median 0.8 of the measured value, and 0.65 to 1.1 for eight in ten. About a quarter of those were measured as diffusivities, which we multiplied by our own heat capacities. For 19 oxide and nitride films the median was 0.8 too, but that range was 0.5 to 1.6, and it predicted the changes between one laboratory's films no better than assuming none. In–Zn and In–Ga–Zn oxides read 0.45 to 0.75, and no oxide of Hf or Zr could be checked. Other temperatures are nearly unchecked, and the cold values can be much lower still, as Si₃N₄'s was at 100 K.", "at_300_k_w_per_m_k": 0.913, "along_x_y_and_z_at_300_k_w_per_m_k": [0.825, 0.974, 0.94], "by_temperature_w_per_m_k": {"100 K": 0.497, "150 K": 0.669, "200 K": 0.781, "250 K": 0.857, "300 K": 0.913, "400 K": 0.987, "500 K": 1.03, "600 K": 1.06}}, "dielectric_response": {"method": "Perturbation theory in r²SCAN+rVV10 by our DFT code, on a shifted 2×2×2 mesh, with the ions' part from the harmonic modes at Γ. One soft mode can dominate that part in a cell.", "known_error": "These weren't themselves checked against measurements. In 356 oxide cells both constants were a median 2% above those of a method in VASP, whose static constant erred by about 25% against measured oxides. That one was 1.6 to 1.8 times too high for five of nine films with much La or Zr, and only 0.4 to 0.6 of the four highest measured constants, those of Nb₂O₅, SrTa₂O₆, LaLuO₃ and a bismuth borate.", "electronic_dielectric_constant": 2.45, "static_dielectric_constant": 5.47, "mean_born_charges_e": {"Ge": 3.31, "Mg": 1.99, "O": -1.68, "Si": 3.28}}, "run_times": ["r²SCAN+rVV10 relaxation, perturbation theory with a field and Allen–Feldman sums in our DFT code (98 atoms): 495 s on 16 vCPUs (AMD EPYC)."]}